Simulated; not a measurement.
{"formula": "Au2SnP2", "space_group": "Cmcm", "property": "electric field gradients and quadrupole couplings", "method": {"name": "r²SCAN", "program": "dft", "known_error": "These runs use's own PAW data, which differ from the ground state's."}, "notes": ["The gradients are for atoms at rest. Vzz is the tensor's principal value of largest size. A coupling is the size of eQVzz/h, for the isotope's tabulated quadrupole moment Q (Stone, IAEA, INDC(NDS)-0833, 2021). A site's number counts its element's sites in the structure's order.", "Spin–orbit coupling is left out, which can move the gradients at and beside Au and Sn. In our tests it moved some heavy elements' by next to nothing, and Bi's in Bi₂Se₃ by over half."], "caution": "Some of these results are doubtful; see the notes after them.", "structure": {"cell": {"a": 3.229, "b": 11.375, "c": 11.239}, "sites": [["Au", "4a", 0, 0, 0], ["Au", "4c", 0, 0.2271, 0.25], ["Sn", "4c", 0, 0.4758, 0.25], ["P", "8f", 0, 0.2018, 0.0441]], "relaxed_in": "r²SCAN", "starting_structure": "a calculated one from the Alexandria database"}, "values": {"sites": {"Au1": {"Vzz_1e21_V_per_m2": -41.6, "asymmetry": 0.03, "Vzz_axis": "towards a neighbouring P", "isotope": "197Au", "quadrupole_coupling_size_MHz": 551, "highest_NQR_line_MHz": 275}, "Au2": {"Vzz_1e21_V_per_m2": -46.2, "asymmetry": 0.17, "Vzz_axis": "along c (towards a neighbouring P)", "isotope": "197Au", "quadrupole_coupling_size_MHz": 611, "highest_NQR_line_MHz": 307}, "Sn": {"Vzz_1e21_V_per_m2": 5.86, "asymmetry": 0.69}, "P": {"Vzz_1e21_V_per_m2": -5.9, "asymmetry": 0.43}}}, "ground_state": {"method": "r²SCAN", "program": "dft", "energy_above_hull_meV_per_atom": 16, "magnetic_order": "none"}, "notes_on_the_results": {"notes": ["By Löwdin's projections in the DFT code, Au1's d orbitals hold 9.59 electrons, and dxy + dx²−y² − (dxz + dyz)/2 − dz² is +0.20, with z along the axis of Vzz; Au2's d orbitals hold 9.58 electrons, and dxy + dx²−y² − (dxz + dyz)/2 − dz² is +0.21, with z along the axis of Vzz. These counts move charge from anions to cations, so they compare only between sites with like neighbours, and to about 0.03 electron. A positive imbalance makes Vzz more positive, but uneven p orbitals, which aren't counted, often outweigh it.", "The gradient at Au1 and Au2 is less sure than the known error says. Those of linear gold(I) were 11 to 38% too small, and those of square-planar gold(III) up to 1.9 mm/s off, most of all where the measured one is near zero.", "At Sn and P, a coarser mesh of k-points may change the gradient by up to a quarter, or by 0.04 × 10²¹ V/m² where it is small."]}, "run_times": {"this_property": ["r²SCAN single point with electric field gradients (10 atoms, 1,944 k-points): 2.8 min on 4 vCPUs (Intel Xeon).", "r²SCAN single point with electric field gradients on a coarser k-mesh as a check (10 atoms, 882 k-points): 69 s on 4 vCPUs (Intel Xeon).", "r²SCAN single point (10 atoms, 450 k-points): 39 s on 4 vCPUs (AMD EPYC).", "Together these used 18 vCPU-minutes."]}}